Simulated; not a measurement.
{"formula": "BiGa2AlSe6", "space_group": "C2/c", "property": "refractive index and optical absorption", "method": {"name": "r²SCAN with spin–orbit coupling, by independent particles, with the shift that would give HSE06's gap without the coupling, and without excitons, local fields or phonons", "program": "dft", "known_error": "In our tests it missed 15 measured gaps of compounds of Tl, Pb or Bi by 0.4 eV on average, mostly too low, and eight refractive indices were 4% too high."}, "notes": ["Each transition is smeared by 0.1 eV, which limits how well an onset is placed.", "Local fields would lower the index and the absorption most for light polarised perpendicular to its layers. In our tests on four layered semiconductors, that index less the one within the layers was 0.2 to 0.6 too high, so a large birefringence may be half the real one, and a small one many times too small or of the wrong sign.", "The remaining notes are on the crystal's structure and ground state.", "Without spin–orbit coupling, the gap in r²SCAN+rVV10 of a compound of Pb, Bi or Po can be far wider than the real one, as it is in PbTe and Bi₂Te₃.", "With spin–orbit coupling a gap in r²SCAN+rVV10 is usually too narrow, so it needn't be nearer the real one than the gap without."], "caution": "Some of these results are doubtful; see the notes after them.", "structure": {"cell": {"a": 13.702, "b": 13.031, "c": 6.936, "beta": 113.03}, "sites": [["Bi", "4e", 0, 0.0886, 0.25], ["Ga", "8f", 0.0728, 0.4115, 0.1234], ["Al", "4e", 0, 0.8216, 0.25], ["Se", "8f", 0.1229, 0.4275, 0.5077], ["Se", "8f", 0.1279, 0.2489, 0.0686], ["Se", "8f", 0.128, 0.0672, 0.6964]], "relaxed_in": "r²SCAN+rVV10", "starting_structure": "a calculated one from the Alexandria database"}, "values": {"refractive_index_at_long_wavelengths": 2.7, "electronic_permittivity": 7.29, "refractive_index_at_589_nm": 3.27, "refractive_index_at_589_nm_by_polarisation": {"nearly perpendicular to the bc plane": 2.91, "along b": 3.1, "at 9° from c": 3.76}, "birefringence_at_long_wavelengths": 0.28, "birefringence_at_589_nm": 0.846, "abbe_number": null, "onset_of_direct_absorption_at_1_per_μm_eV": 2.02, "onset_above_band_gap_eV": 0.09, "onset_of_direct_absorption_at_10_per_μm_eV": 2.27, "direct_absorption_at_589_nm_per_μm": 4.1, "efficiency_of_an_ideal_solar_cell_0.5_μm_thick_by_direct_absorption_percent": 20.9}, "ground_state": {"method": "r²SCAN+rVV10", "program": "dft", "energy_above_hull_meV_per_atom": 65, "magnetic_order": "none"}, "notes_on_the_results": {"notes": ["Every transition is moved up by 0.44 eV, which without the coupling would make the least direct gap 2.32 eV, as in HSE06. The coupling narrows r²SCAN's least direct gap by 0.30 eV, to 1.58 eV, which the shift makes 2.02 eV. It narrows r²SCAN's band gap by 0.24 eV, and the same change turns the 2.17 eV in HSE06 into 1.93 eV.", "Some polarisation reaches 1 per μm at 2.02 eV, and at 2.15 eV all of them do, a spread of 0.13 eV. The first polarisation lies nearly perpendicular to the ab plane and the last along b, 90° apart.", "Up to 9 eV, the mean ε₂, smoothed by 0.1 eV, has a peak of 8.3 at 4.2 eV.", "Light of 589 nm lies above the direct gap, so the index there is the real part of a complex one, which we haven't tested and which can change fast with the wavelength. The mean index rises by 0.1413 from 656 to 486 nm, for an Abbe number of 16.1, which doesn't count, since the crystal absorbs at or near those wavelengths.", "Sunlight (AM1.5G) offers 16.1 mA/cm² above the band gap of 1.93 eV, of which a film 500 nm thick on a mirror, with no reflection at its front, absorbs 14.0 by direct transitions. With only the radiative loss of a perfect absorber with that gap, a film's efficiency would be 20.9%.", "Without the coupling, by the same functional and shift, absorption would reach 1 per μm at 2.38 eV, which is 0.21 eV above its band gap of 2.17 eV; the spread between polarisations would be 0.41 eV; the index at 589 nm would be 2.94; a film's efficiency would be 13.1%.", "The remaining notes are on the crystal's structure and ground state.", "The ground state's band edges weren't searched for again with spin–orbit coupling, so its gap with that may be too wide."]}, "run_times": {"this_property": ["r²SCAN single point (20 atoms, 18 k-points): 20 s on 4 vCPUs (AMD EPYC).", "r²SCAN single point (20 atoms, 75 k-points): 15 s on 16 vCPUs (AMD EPYC).", "r²SCAN single point with band energies, 3 runs (20 atoms, 18 k-points): from 22 s (bands at 45 k-points) to 30 s (bands at 54 k-points) on 16 vCPUs (AMD EPYC), summing to 80 s.", "HSE06 single point with band energies (20 atoms, 18 k-points, bands at 8 k-points): 43 s on 32 vCPUs (AMD EPYC).", "r²SCAN+SOC single point with band energies (20 atoms, 18 k-points, with a search for the band edges over many further k-points): 32 s on 16 vCPUs (AMD EPYC).", "r²SCAN+SOC single point with independent-particle optics (20 atoms, 36 k-points, 288-point k-mesh for the optics, 482 bands): 8.8 min on 16 vCPUs (AMD EPYC).", "r²SCAN single point with independent-particle optics (20 atoms, 36 k-points, 288-point k-mesh for the optics, 241 bands): 89 s on 16 vCPUs (AMD EPYC).", "r²SCAN single point with independent-particle optics (20 atoms, 32 k-points, 16-point k-mesh for the optics, 241 bands, k·p interpolation between the k-points): 2.4 min on 4 vCPUs (AMD EPYC).", "Together these used 3.9 vCPU-hours."]}}